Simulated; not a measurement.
{"material": "amorphous SiO₂/largely crystalline HfO₂ with an oxide layer of 75% Mo and 25% Sc", "family": "dipole layers between amorphous silica and largely crystalline hafnia", "design": {"dopant": "Sc", "codopant": "Mo", "share": 75}, "added_cations_1e14_per_cm2": {"Mo": 5.44, "Sc": 1.81}, "method": "Learned potentials made this structure. NEP89 quenched the two films, and PET-MAD relaxed them, and then, with every mass set to 25 u, melted the middle of the stack at 5000 K, held it at 3200 K for 4.5 ps, cooled it to 1400 K in 9 ps and then to 100 K, and relaxed it. r²SCAN at 500 eV (PAW, Γ point, dipole correction) then relaxed it for up to 12 steps, towards 0.12 eV/Å. Atoms tagged 0 stayed where the potentials put them, and those tagged 2 moved as one body. The undoped stacks' and crystalline oxides' values were calculated beforehand in the DFT code, with the same PAW files. A threshold shift is the vacuum step of a blank, which is the same stack with a layer of HfO₂, less this stack's.", "check_against_measurements": "This method missed its check: for six elements, differences between mean shifts were 0.32 V off, where 0.25 was allowed and predicting no change gives 0.44. That supports a large change's direction, and not its size. The other quantities are unchecked. No measured shift was compared for Mo. Measured with Sc alone, in other stacks: −0.05 V for a whole film of its oxide, with fixed charge taken out (Adachi et al., ECS Transactions 11(4), 157, 2007).", "limits": "There is no silicon channel, gate metal or fixed charge, and the layer was put at the interface by hand. The potentials have no explicit long-range electrostatics. PET-MAD's energies favour large dipoles more than r²SCAN's do, so it probably exaggerates differences between layers. The slab's free faces can set its gap. The melt's height is fixed by an assumed volume for each oxide, which the added thickness mostly repeats.", "note": "This is one small glass. Its step scatters from glass to glass by 0.6 to 1.2 V, depending on the layer, so only the mean of many is a prediction. A state's shares are as the DFT code divides it among the atoms, and another division would give other shares.", "zero_of_the_shifts": "The blank only adds HfO₂ to HfO₂, which should shift nothing, yet its vacuum step lies 0.26 ± 0.05 V from that of the stack with no layer, for an unknown cause. So the zero of these shifts is unsure by about that much, and those from the blank were mostly more negative than the measured ones. This layer's mean shift is negative from the blank and positive from the stack with no layer, so the calculation doesn't show which way it moves a threshold.", "threshold_shift_of_all_cells_V": {"mean": -0.142, "standard_error": 0.07, "cells": 127, "mean_from_the_stack_with_no_layer": 0.121}, "r2SCAN": {"vacuum_step_hafnia_less_silica_eV": -1.259, "slab_gap_eV": 2.756, "highest_filled_state_shares": {"Si": 0.0, "O": 0.95, "Hf": 0.03, "Sc": 0.0, "Mo": 0.01}, "lowest_empty_state_shares": {"Si": 0.0, "O": 0.37, "Hf": 0.06, "Sc": 0.0, "Mo": 0.57}, "threshold_shift_V": -0.221, "largest_force_left_eV_per_angstrom": 0.3, "dopants": {"Mo": {"effective_coordination_number": 4.07, "oxygen_bond_angstrom": 1.783, "share_of_its_oxygens_on_Si": 0.12, "share_of_its_oxygens_on_Hf": 0.52}, "Sc": {"effective_coordination_number": 4.45, "oxygen_bond_angstrom": 2.047, "share_of_its_oxygens_on_Si": 0.33, "share_of_its_oxygens_on_Hf": 0.11}}, "Si_O_Si_bridges": 45, "oxygens_on_one_Si": 6, "O_O_bonds": 0}, "structure_from_the_learned_potentials": {"cell_angstrom": [10.5, 10.5, 30.0], "elements": "Si O Si O O O O O O Si O O Si O O O Si O O O Si O O O Si O O O O O Si O Si Si Si Si Si Si O O O O O Si Si O O O Si O O Si O Si Si O O Si O Si O O O O Si O O O O O Si O O Hf O O O O O O O O Hf Hf O Hf O O Hf O O O O O O O O O Hf Hf Hf Hf Hf Hf Hf O Hf O O O O O Hf Hf Hf Hf O O O Hf O O O Hf O O O Hf O O O O O Hf Hf O O O O Hf O Hf O O O Sc O O Mo Mo O O Mo O O O O O O O Sc O O O O O O O Mo Mo O O Mo", "tags": "00101001100001000111111100000101000011100011011011010110011001000110111021122122111211212121211222121211122111121121221122221122221212211212122111111111111111111111111111111", "positions_angstrom": [[4.132, 8.754, 5.778], [2.688, 8.373, 5.076], [9.544, 9.855, 12.376], [7.721, 10.191, 6.139], [8.721, 8.649, 11.691], [3.812, 10.216, 6.385], [1.936, 1.716, 5.896], [4.519, 2.175, 10.11], [0.693, 9.884, 12.309], [5.612, 3.394, 6.489], [0.353, 2.418, 7.986], [10.269, 0.332, 6.492], [8.254, 7.881, 8.313], [9.43, 2.812, 10.175], [8.756, 3.938, 7.748], [3.432, 5.638, 8.196], [9.342, 2.672, 8.579], [2.02, 2.743, 10.349], [2.002, 6.722, 11.968], [6.984, 2.209, 10.28], [3.364, 7.451, 11.483], [5.765, 4.554, 10.452], [3.275, 4.637, 17.985], [1.313, 6.106, 9.591], [0.407, 1.832, 6.447], [3.043, 1.366, 8.165], [9.001, 9.326, 8.296], [4.945, 4.82, 6.066], [0.233, 7.231, 5.397], [9.865, 6.438, 11.327], [9.237, 6.753, 5.836], [3.323, 7.778, 9.877], [8.638, 3.799, 6.121], [2.546, 6.866, 8.821], [3.883, 5.871, 6.641], [1.753, 7.31, 5.923], [0.863, 5.917, 11.138], [4.374, 3.684, 13.572], [2.717, 0.356, 10.784], [9.83, 2.774, 5.62], [2.514, 5.866, 5.746], [5.71, 3.415, 8.094], [2.836, 7.781, 16.083], [1.833, 3.243, 11.899], [7.04, 8.724, 5.92], [5.654, 4.567, 13.101], [9.105, 9.643, 13.951], [8.46, 1.379, 8.101], [5.748, 3.119, 9.701], [8.88, 0.698, 11.706], [4.424, 7.41, 6.666], [8.439, 7.127, 11.217], [5.634, 8.903, 5.115], [5.851, 5.489, 11.781], [8.337, 2.132, 11.155], [9.16, 6.843, 7.459], [8.917, 5.226, 5.408], [3.04, 1.626, 9.787], [7.9, 7.269, 9.713], [3.354, 1.25, 6.597], [6.888, 8.104, 7.441], [0.778, 4.444, 11.747], [7.098, 3.296, 5.824], [4.581, 2.198, 6.085], [8.854, 0.055, 7.251], [1.316, 2.173, 12.956], [3.327, 8.856, 12.236], [1.863, 7.658, 7.543], [7.28, 6.227, 11.87], [4.695, 6.62, 11.781], [2.349, 10.156, 12.215], [8.114, 7.74, 5.173], [9.168, 1.609, 24.87], [6.923, 9.448, 19.936], [3.818, 4.382, 15.004], [6.359, 1.607, 24.92], [9.169, 5.112, 24.868], [8.498, 0.094, 19.663], [1.429, 3.358, 23.108], [3.924, 8.608, 24.871], [3.499, 7.178, 19.126], [0.564, 0.378, 18.865], [4.172, 8.384, 17.537], [10.463, 10.356, 24.497], [8.171, 5.116, 21.313], [5.975, 2.775, 20.623], [3.919, 1.614, 24.866], [0.87, 9.846, 15.781], [7.797, 1.609, 23.397], [5.635, 0.605, 20.187], [3.96, 6.857, 22.911], [0.091, 5.832, 20.158], [9.175, 8.61, 24.87], [7.039, 1.072, 14.551], [4.468, 10.114, 16.325], [3.916, 5.112, 24.872], [6.358, 5.107, 24.921], [3.954, 3.365, 22.911], [4.55, 6.558, 20.754], [5.213, 6.858, 24.497], [4.993, 0.807, 17.976], [2.548, 5.11, 23.395], [9.098, 3.292, 20.733], [9.041, 6.888, 20.769], [1.539, 7.187, 20.032], [6.679, 3.359, 23.107], [10.466, 6.858, 24.492], [2.646, 5.465, 21.022], [3.506, 9.98, 18.811], [7.714, 1.935, 21.358], [1.001, 7.886, 18.154], [9.205, 3.357, 22.913], [7.898, 3.13, 17.551], [3.009, 3.448, 20.233], [7.796, 5.109, 23.397], [3.829, 10.145, 20.793], [9.208, 10.357, 22.913], [1.11, 5.109, 24.918], [8.093, 3.014, 12.516], [9.999, 10.431, 20.803], [1.109, 1.607, 24.924], [6.366, 8.61, 24.922], [6.683, 10.358, 23.105], [5.209, 3.359, 24.495], [7.303, 3.509, 19.461], [5.234, 8.566, 20.906], [6.684, 6.86, 23.11], [5.216, 10.357, 24.495], [1.432, 10.359, 23.109], [3.959, 10.355, 22.914], [7.943, 6.999, 14.142], [9.209, 6.86, 22.911], [7.972, 8.558, 21.397], [2.552, 8.61, 23.397], [2.545, 1.609, 23.398], [2.982, 1.598, 21.207], [0.091, 7.138, 15.495], [1.435, 6.86, 23.103], [2.616, 8.557, 21.267], [10.459, 3.357, 24.497], [0.058, 8.407, 20.737], [7.801, 8.609, 23.398], [1.116, 8.607, 24.92], [6.123, 6.409, 19.334], [9.652, 3.298, 18.748], [4.839, 0.288, 14.499], [5.892, 4.081, 17.054], [5.536, 6.996, 16.834], [8.172, 2.342, 14.247], [0.396, 1.902, 17.989], [1.573, 2.945, 19.031], [9.333, 1.708, 17.053], [1.099, 8.184, 16.364], [3.25, 3.872, 12.431], [4.97, 4.516, 20.786], [4.767, 2.176, 13.887], [5.96, 9.184, 18.217], [10.422, 1.829, 21.071], [8.209, 7.792, 19.034], [4.495, 2.544, 19.178], [1.241, 1.131, 14.651], [7.844, 8.284, 16.488], [7.994, 3.595, 15.457], [6.15, 9.129, 14.201], [2.844, 0.221, 13.683], [4.001, 2.107, 16.662], [6.727, 1.55, 17.576], [9.753, 1.674, 14.425], [7.054, 6.867, 17.857], [4.208, 3.869, 16.739], [1.379, 2.006, 16.488], [7.982, 5.461, 17.473], [7.756, 8.554, 14.724]]}, "structure_after_r2SCAN": {"cell_angstrom": [10.5, 10.5, 30.0], "elements": "Si O Si O O O O O O Si O O Si O O O Si O O O Si O O O Si O O O O O Si O Si Si Si Si Si Si O O O O O Si Si O O O Si O O Si O Si Si O O Si O Si O O O O Si O O O O O Si O O Hf O O O O O O O O Hf Hf O Hf O O Hf O O O O O O O O O Hf Hf Hf Hf Hf Hf Hf O Hf O O O O O Hf Hf Hf Hf O O O Hf O O O Hf O O O Hf O O O O O Hf Hf O O O O Hf O Hf O O O Sc O O Mo Mo O O Mo O O O O O O O Sc O O O O O O O Mo Mo O O Mo", "tags": "00101001100001000111111100000101000011100011011011010110011001000110111021122122111211212121211222121211122111121121221122221122221212211212122111111111111111111111111111111", "positions_angstrom": [[4.132, 8.754, 5.778], [2.688, 8.373, 5.076], [9.461, 10.043, 12.316], [7.721, 10.191, 6.139], [8.552, 8.84, 11.719], [3.812, 10.216, 6.385], [1.936, 1.716, 5.896], [4.456, 2.347, 10.13], [0.591, 9.98, 12.178], [5.612, 3.394, 6.489], [0.353, 2.418, 7.986], [10.269, 0.332, 6.492], [8.254, 7.881, 8.313], [9.425, 2.914, 10.151], [8.756, 3.938, 7.748], [3.432, 5.638, 8.196], [9.342, 2.672, 8.579], [1.948, 2.874, 10.248], [2.054, 6.777, 11.967], [6.941, 2.386, 10.346], [3.374, 7.577, 11.478], [5.768, 4.748, 10.373], [3.244, 5.902, 17.577], [1.273, 6.202, 9.59], [0.407, 1.832, 6.447], [3.043, 1.366, 8.165], [9.001, 9.326, 8.296], [4.945, 4.82, 6.066], [0.233, 7.231, 5.397], [9.93, 6.79, 11.418], [9.237, 6.753, 5.836], [3.338, 7.798, 9.856], [8.638, 3.799, 6.121], [2.546, 6.866, 8.821], [3.883, 5.871, 6.641], [1.753, 7.31, 5.923], [0.84, 6.094, 11.143], [4.137, 4.104, 13.487], [2.658, 0.509, 10.789], [9.83, 2.774, 5.62], [2.514, 5.866, 5.746], [5.71, 3.415, 8.094], [2.776, 8.68, 16.209], [1.721, 3.435, 11.765], [7.04, 8.724, 5.92], [5.599, 4.62, 12.979], [9.023, 9.995, 13.897], [8.46, 1.379, 8.101], [5.711, 3.26, 9.711], [8.81, 0.881, 11.666], [4.424, 7.41, 6.666], [8.431, 7.29, 11.262], [5.634, 8.903, 5.115], [5.873, 5.637, 11.74], [8.322, 2.336, 11.171], [9.16, 6.843, 7.459], [8.917, 5.226, 5.408], [2.999, 1.743, 9.766], [7.929, 7.302, 9.736], [3.354, 1.25, 6.597], [6.888, 8.104, 7.441], [0.618, 4.599, 11.64], [7.098, 3.296, 5.824], [4.581, 2.198, 6.085], [8.854, 0.055, 7.251], [1.205, 2.399, 12.857], [3.229, 8.996, 12.199], [1.863, 7.658, 7.543], [7.328, 6.324, 11.934], [4.754, 6.813, 11.8], [2.24, 10.293, 12.202], [8.114, 7.74, 5.173], [9.034, 2.747, 24.878], [6.823, 10.571, 19.912], [3.686, 5.164, 14.68], [6.225, 2.744, 24.928], [9.035, 6.249, 24.876], [8.412, 1.209, 19.711], [1.295, 4.496, 23.116], [3.79, 9.745, 24.879], [3.355, 8.246, 19.202], [0.526, 1.446, 18.965], [4.083, 9.423, 17.626], [10.329, 11.494, 24.505], [7.974, 6.237, 21.317], [5.913, 3.927, 20.571], [3.785, 2.752, 24.874], [0.671, 10.528, 15.812], [7.662, 2.746, 23.405], [5.531, 1.716, 20.18], [3.826, 7.995, 22.919], [-0.074, 6.843, 20.313], [9.041, 9.748, 24.879], [6.833, 1.779, 14.547], [4.258, 11.105, 16.348], [3.782, 6.249, 24.88], [6.224, 6.245, 24.929], [3.82, 4.503, 22.919], [4.434, 7.655, 20.801], [5.079, 7.996, 24.505], [4.839, 1.909, 17.961], [2.414, 6.247, 23.403], [9.028, 4.471, 20.692], [8.882, 7.997, 20.798], [1.391, 8.216, 20.128], [6.545, 4.496, 23.116], [10.332, 7.996, 24.5], [2.52, 6.557, 21.086], [3.403, 11.058, 18.837], [7.617, 3.111, 21.359], [0.811, 8.702, 18.213], [9.071, 4.495, 22.922], [7.828, 4.158, 17.483], [2.885, 4.471, 20.31], [7.662, 6.246, 23.405], [3.739, 11.232, 20.807], [9.074, 11.494, 22.921], [0.975, 6.247, 24.926], [8.194, 3.308, 12.475], [9.928, 11.568, 20.82], [0.975, 2.745, 24.932], [6.231, 9.748, 24.93], [6.548, 11.495, 23.113], [5.074, 4.496, 24.503], [7.231, 4.621, 19.388], [5.126, 9.679, 20.891], [6.55, 7.997, 23.118], [5.082, 11.494, 24.503], [1.298, 11.496, 23.117], [3.825, 11.493, 22.922], [7.639, 7.478, 14.299], [9.075, 7.998, 22.919], [7.814, 9.664, 21.4], [2.417, 9.747, 23.405], [2.411, 2.747, 23.406], [2.804, 2.668, 21.242], [0.119, 7.751, 15.546], [1.301, 7.998, 23.111], [2.487, 9.681, 21.28], [10.325, 4.495, 24.505], [-0.079, 9.489, 20.751], [7.666, 9.746, 23.406], [0.982, 9.745, 24.928], [6.012, 7.482, 19.402], [9.603, 4.383, 18.7], [4.64, 0.78, 14.452], [5.859, 5.109, 16.781], [5.452, 8.038, 16.893], [8.156, 2.868, 14.278], [0.344, 2.921, 17.998], [1.56, 4.055, 18.943], [9.243, 2.655, 17.167], [1.004, 8.897, 16.423], [3.117, 4.152, 12.242], [4.832, 5.615, 20.792], [4.195, 2.636, 14.09], [5.858, 10.308, 18.19], [10.312, 2.986, 21.075], [8.09, 8.872, 19.031], [4.348, 3.638, 19.239], [1.239, 1.678, 14.69], [7.803, 9.131, 16.476], [8.042, 4.269, 15.335], [6.015, 9.724, 14.2], [2.671, 0.414, 13.657], [3.833, 3.237, 16.765], [6.584, 2.64, 17.577], [9.669, 2.068, 14.556], [6.956, 7.867, 17.908], [4.15, 4.951, 16.482], [1.26, 2.778, 16.469], [7.898, 6.468, 17.512], [7.598, 9.093, 14.717]]}, "run_times": ["melt and quench of 2 cells with the learned potential PET-MAD, 64 runs (173 atoms): 3,276 to 6,754 s each on 4 vCPUs (AMD EPYC).", "r²SCAN relaxation, 128 runs (173 atoms): 110 to 1,056 s each on 16 vCPUs (AMD EPYC, Intel Xeon).", "HSE06 single point, 4 runs (173 atoms): 512 to 878 s each on 16 vCPUs (AMD EPYC, Intel Xeon)."]}